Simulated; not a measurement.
{"material": "amorphous Hf₀.₉P₀.₁O₂.₀₅ on 4H-SiC", "family": "amorphous insulators on GaN and silicon carbide", "design": {"channel": "4H-SiC", "host": "Hf", "guest": "P", "share": 0.1, "nitrogen": 0}, "what": "one cell of amorphous Hf₀.₉P₀.₁O₂.₀₅", "formula": "Hf32O74P4", "method": "Quenched from the melt with the learned potential PET-MAD, which also gave the vibrations, and relaxed with its cell in r²SCAN (our DFT code). The gap with vibrations is from one snapshot, so its difference from the gap at rest is noisy. A gap is at Γ. It passes over one filled level for every 20 anions, and up to as many empty ones that are spread over fewer than ten atoms. The optical permittivity is from r²SCAN in VASP.", "check_against_measurements": {"summary": "Barriers for holes were compared with 18 photoemission values from three groups, mostly of simple oxides on GaN. A change of insulator within one group's values was 0.63 eV off, against 1.03 eV for predicting no change, but among the metal oxides alone it was hardly better than predicting no change. Barriers for electrons failed the same check (1.6 eV off, no better than no change), and oxynitrides, the interface's own dipole and the other properties are unchecked.", "properties": {"barrier for holes": {"bar": "missed, with an error in a change of 0.63 eV, where 0.5 was allowed and predicting no change gives 1.03", "least_change_taken_as_resolved": "0.65 eV"}}, "failed": {"barrier for electrons": "an error in a change of 1.63 eV, against a bar of 0.50 and 1.60 for predicting no change"}}, "known_limit": "Against 12 measured cases on GaN and SiC, ten of this method's conduction edges were within about 0.8 eV, as often high as low. MgO's was about 3 eV too low, and that of an oxide of Al and Ti 1.5 eV too high. So a change in the barrier for electrons between insulators was no better than predicting none.", "caveats": ["By our own rule, a cell is partly crystallised if its cations' strongest Bragg peak is over half a perfect crystal's. Glassy ones have 0.15 to 0.4 of it, and some lie between.", "The hybrid's gaps of these glasses can miss those of real films by about 2 eV either way. Silica's is 9.9 eV against a measured 8.9 (Afanas'ev and Stesmans, 2000), and MgO's barriers on GaN are 2.3 eV for holes and 0.1 for electrons, against a measured 1.2 and 2.8 (Supardan and colleagues, 2019)."], "quench_ps": 14.4, "partly_crystallised": false, "density_g_cm3": 7.776, "optical_permittivity_zz": 3.71, "gap_ev": {"r2scan": 4.709, "hse06": 5.801, "dielectric_dependent_pbe0": 6.755, "dielectric_dependent_pbe0_with_vibrations": 6.336}, "cations": {"Hf": {"anions_around": 6.25, "median_bond_angstrom": 2.091}, "P": {"anions_around": 4.0, "median_bond_angstrom": 1.542}}, "largest_force_left_ev_angstrom": 0.039, "structure_from_learned_potential": {"lattice_angstrom": [[11.556, 0.0, 0.0], [0.0, 11.556, 0.0], [0.0, 0.0, 11.556]], "sites_fractional": [["O", 0.3651, 0.0386, 0.4522], ["Hf", 0.0411, 0.821, 0.1763], ["O", 0.9698, 0.2087, 0.7012], ["O", 0.1019, 0.2844, 0.4718], ["Hf", 0.0353, 0.9252, 0.8515], ["O", 0.5016, 0.4433, 0.357], ["Hf", 0.8715, 0.7181, 0.016], ["O", 0.1302, 0.6949, 0.2715], ["O", 0.0349, 0.6746, 0.5533], ["Hf", 0.218, 0.0155, 0.3514], ["O", 0.3837, 0.8466, 0.5819], ["O", 0.7547, 0.0536, 0.4315], ["O", 0.5794, 0.9985, 0.5251], ["Hf", 0.4394, 0.5411, 0.9807], ["O", 0.0413, 0.6595, 0.0828], ["O", 0.5657, 0.7676, 0.4934], ["O", 0.2318, 0.1603, 0.6381], ["Hf", 0.5957, 0.136, 0.3732], ["Hf", 0.1064, 0.2872, 0.6464], ["O", 0.964, 0.5115, 0.3672], ["O", 0.5027, 0.3759, 0.9905], ["Hf", 0.8343, 0.3768, 0.3053], ["Hf", 0.6096, 0.3908, 0.4826], ["O", 0.1566, 0.7386, 0.8791], ["Hf", 0.1239, 0.7176, 0.6887], ["O", 0.2961, 0.8525, 0.35], ["O", 0.2966, 0.6373, 0.6603], ["O", 0.5562, 0.6678, 0.993], ["Hf", 0.1855, 0.0548, 0.0836], ["Hf", 0.4592, 0.7146, 0.6621], ["O", 0.7727, 0.4559, 0.4563], ["O", 0.7177, 0.4683, 0.8877], ["O", 0.7527, 0.6096, 0.0893], ["O", 0.7256, 0.1069, 0.6387], ["O", 0.4171, 0.7755, 0.8187], ["P", 0.6504, 0.6674, 0.4623], ["O", 0.7317, 0.3573, 0.1646], ["P", 0.098, 0.2806, 0.3409], ["O", 0.4465, 0.2623, 0.7969], ["Hf", 0.4012, 0.2355, 0.63], ["O", 0.1178, 0.5565, 0.766], ["Hf", 0.7931, 0.762, 0.7084], ["Hf", 0.6169, 0.7056, 0.1597], ["O", 0.9211, 0.3417, 0.9284], ["O", 0.3712, 0.39, 0.1934], ["O", 0.1741, 0.1813, 0.2963], ["O", 0.5016, 0.2334, 0.4809], ["Hf", 0.4996, 0.9876, 0.139], ["Hf", 0.0659, 0.5314, 0.225], ["O", 0.1705, 0.8909, 0.7161], ["O", 0.2164, 0.8472, 0.1084], ["O", 0.5238, 0.1707, 0.2139], ["O", 0.4199, 0.0668, 0.6984], ["Hf", 0.098, 0.2961, 0.9738], ["O", 0.8357, 0.5944, 0.6947], ["O", 0.0501, 0.1426, 0.027], ["O", 0.6249, 0.9678, 0.8295], ["O", 0.6184, 0.7404, 0.7315], ["O", 0.092, 0.9815, 0.2257], ["O", 0.7698, 0.7765, 0.8857], ["O", 0.5062, 0.5511, 0.1665], ["O", 0.1512, 0.3352, 0.8141], ["O", 0.6605, 0.2062, 0.8553], ["Hf", 0.2728, 0.9895, 0.6151], ["O", 0.9304, 0.5694, 0.9215], ["O", 0.6371, 0.8601, 0.0831], ["Hf", 0.9137, 0.5556, 0.5272], ["Hf", 0.3016, 0.7335, 0.221], ["Hf", 0.5978, 0.3683, 0.8061], ["O", 0.7715, 0.69, 0.5122], ["O", 0.1988, 0.976, 0.9281], ["O", 0.2869, 0.3715, 0.6238], ["O", 0.5456, 0.3685, 0.6396], ["O", 0.3269, 0.6712, 0.0519], ["O", 0.9806, 0.431, 0.6309], ["Hf", 0.8808, 0.449, 0.7815], ["Hf", 0.4587, 0.8907, 0.4167], ["Hf", 0.1131, 0.5784, 0.9444], ["O", 0.9052, 0.0288, 0.8299], ["O", 0.4881, 0.1134, 0.0073], ["O", 0.2606, 0.2189, 0.0418], ["O", 0.9887, 0.863, 0.0047], ["O", 0.9191, 0.4632, 0.1676], ["O", 0.4624, 0.5209, 0.8016], ["O", 0.6996, 0.2739, 0.376], ["O", 0.8768, 0.7827, 0.1803], ["O", 0.1461, 0.985, 0.4964], ["O", 0.1139, 0.444, 0.0644], ["Hf", 0.8195, 0.1648, 0.7688], ["Hf", 0.2952, 0.8209, 0.948], ["Hf", 0.4259, 0.2554, 0.0918], ["P", 0.4295, 0.4888, 0.2583], ["O", 0.5867, 0.5706, 0.5307], ["O", 0.5637, 0.9738, 0.3032], ["O", 0.6565, 0.6543, 0.3314], ["O", 0.3378, 0.5755, 0.2987], ["O", 0.4433, 0.9015, 0.9923], ["O", 0.3352, 0.0322, 0.1857], ["Hf", 0.5219, 0.0986, 0.84], ["Hf", 0.2873, 0.4862, 0.7499], ["O", 0.1486, 0.3919, 0.2902], ["O", 0.7648, 0.3387, 0.7195], ["Hf", 0.5865, 0.8181, 0.9008], ["O", 0.9671, 0.7943, 0.7531], ["Hf", 0.8022, 0.4434, 0.0401], ["P", 0.7117, 0.0085, 0.5479], ["O", 0.2765, 0.5018, 0.9233], ["O", 0.471, 0.7899, 0.2347], ["O", 0.7704, 0.902, 0.5987], ["O", 0.9696, 0.265, 0.3052]]}, "structure_after_r2scan": {"lattice_angstrom": [[11.035, -0.021, 0.062], [-0.021, 11.812, 0.29], [0.062, 0.29, 11.508]], "sites_fractional": [["O", 0.3681, 0.0423, 0.4411], ["Hf", 0.0264, 0.8065, 0.166], ["O", 0.9075, 0.2538, 0.7436], ["O", 0.0788, 0.2676, 0.4854], ["Hf", 0.0514, 0.9074, 0.8407], ["O", 0.5091, 0.4418, 0.3634], ["Hf", 0.8807, 0.693, 0.9876], ["O", 0.1248, 0.6869, 0.2668], ["O", 0.0359, 0.6769, 0.5509], ["Hf", 0.2093, 0.0074, 0.3452], ["O", 0.3921, 0.8566, 0.5746], ["O", 0.7648, 0.0587, 0.4078], ["O", 0.5902, 0.9971, 0.5204], ["Hf", 0.4517, 0.5456, 0.9937], ["O", 0.0464, 0.6506, 0.0751], ["O", 0.5753, 0.775, 0.4788], ["O", 0.209, 0.1503, 0.652], ["Hf", 0.5787, 0.1531, 0.3907], ["Hf", 0.0814, 0.2808, 0.6637], ["O", 0.9746, 0.4991, 0.3741], ["O", 0.5165, 0.3807, 0.9959], ["Hf", 0.823, 0.3795, 0.3197], ["Hf", 0.608, 0.3957, 0.5221], ["O", 0.1714, 0.7317, 0.8742], ["Hf", 0.1389, 0.7085, 0.6807], ["O", 0.2978, 0.8468, 0.3533], ["O", 0.3153, 0.6366, 0.6445], ["O", 0.5476, 0.698, 0.9938], ["Hf", 0.1866, 0.0381, 0.0744], ["Hf", 0.4731, 0.7257, 0.6494], ["O", 0.7632, 0.4746, 0.4544], ["O", 0.7185, 0.4488, 0.8853], ["O", 0.743, 0.6008, 0.0581], ["O", 0.7507, 0.1046, 0.6143], ["O", 0.4271, 0.7812, 0.8087], ["P", 0.6555, 0.67, 0.4567], ["O", 0.7176, 0.3482, 0.1844], ["P", 0.0902, 0.2727, 0.3535], ["O", 0.427, 0.2565, 0.819], ["Hf", 0.3746, 0.2392, 0.6528], ["O", 0.1386, 0.5531, 0.763], ["Hf", 0.8123, 0.7536, 0.6858], ["Hf", 0.6485, 0.7187, 0.1522], ["O", 0.9078, 0.3365, 0.9631], ["O", 0.3789, 0.4196, 0.1779], ["O", 0.162, 0.1714, 0.3107], ["O", 0.4985, 0.2385, 0.5224], ["Hf", 0.5099, 0.9762, 0.1311], ["Hf", 0.0708, 0.5198, 0.2246], ["O", 0.1834, 0.8791, 0.708], ["O", 0.2197, 0.8408, 0.103], ["O", 0.4887, 0.2161, 0.2569], ["O", 0.4168, 0.0705, 0.71], ["Hf", 0.083, 0.2834, 0.9943], ["O", 0.8353, 0.585, 0.694], ["O", 0.0419, 0.1229, 0.0293], ["O", 0.6538, 0.9948, 0.8301], ["O", 0.6328, 0.7679, 0.715], ["O", 0.085, 0.9602, 0.2203], ["O", 0.7787, 0.774, 0.8687], ["O", 0.5309, 0.5631, 0.1714], ["O", 0.1218, 0.3137, 0.8334], ["O", 0.6523, 0.2111, 0.8405], ["Hf", 0.2764, 0.9928, 0.6095], ["O", 0.9431, 0.5522, 0.9069], ["O", 0.6481, 0.8749, 0.0668], ["Hf", 0.9178, 0.5522, 0.5261], ["Hf", 0.3031, 0.7351, 0.2265], ["Hf", 0.5756, 0.3754, 0.8097], ["O", 0.782, 0.693, 0.5057], ["O", 0.2071, 0.9657, 0.9188], ["O", 0.2443, 0.3668, 0.6428], ["O", 0.4681, 0.4024, 0.6547], ["O", 0.3198, 0.6597, 0.0542], ["O", 0.9821, 0.4289, 0.6315], ["Hf", 0.8659, 0.4271, 0.7821], ["Hf", 0.4668, 0.9001, 0.4055], ["Hf", 0.1302, 0.5655, 0.943], ["O", 0.933, 0.02, 0.7999], ["O", 0.5154, 0.1289, 0.0361], ["O", 0.2585, 0.2082, 0.0543], ["O", 0.9872, 0.8488, 0.996], ["O", 0.9058, 0.4744, 0.1753], ["O", 0.487, 0.5387, 0.8151], ["O", 0.6956, 0.2808, 0.4133], ["O", 0.8486, 0.7578, 0.1608], ["O", 0.1418, 0.9816, 0.4966], ["O", 0.1185, 0.4363, 0.0716], ["Hf", 0.7949, 0.1215, 0.7748], ["Hf", 0.3088, 0.8118, 0.9447], ["Hf", 0.4241, 0.2632, 0.1065], ["P", 0.4452, 0.4973, 0.2613], ["O", 0.581, 0.584, 0.5363], ["O", 0.5654, 0.0016, 0.2923], ["O", 0.6644, 0.6586, 0.3271], ["O", 0.3509, 0.5828, 0.3036], ["O", 0.45, 0.936, 0.9562], ["O", 0.336, 0.0198, 0.1831], ["Hf", 0.5097, 0.0962, 0.8601], ["Hf", 0.3149, 0.4885, 0.7397], ["O", 0.155, 0.3799, 0.3037], ["O", 0.7041, 0.3831, 0.6761], ["Hf", 0.6006, 0.8304, 0.8832], ["O", 0.9794, 0.7766, 0.7536], ["Hf", 0.7885, 0.4299, 0.0513], ["P", 0.7319, 0.0089, 0.5272], ["O", 0.2944, 0.489, 0.9167], ["O", 0.4815, 0.8048, 0.2207], ["O", 0.7966, 0.9039, 0.5779], ["O", 0.9601, 0.2678, 0.3047]]}, "run_times": ["r²SCAN and HSE06 on the channel's crystal in our DFT code (8 atoms): 8 s on 16 vCPUs (Intel Xeon).", "melt, quench and vibrations of the glass with PET-MAD, 6 runs (110 atoms): 2,249 to 2,726 s each on 4 vCPUs (AMD EPYC).", "r²SCAN relaxation of the glass in our DFT code, 6 runs (110 atoms): 255 to 842 s each on 16 vCPUs (AMD EPYC).", "levels of the glass in our DFT code, once with HSE06 and twice with dielectric-dependent PBE0, 6 runs (110 atoms): 584 to 987 s each on 16 vCPUs (AMD EPYC, Intel Xeon).", "melt and quench of the insulator on the channel with PET-MAD, 10 runs (290 atoms): 772 to 2,811 s each on 16 vCPUs (AMD EPYC, Intel Xeon).", "r²SCAN relaxation of the stack in our DFT code, 10 runs (386 atoms): 265 to 628 s each on 16 vCPUs (AMD EPYC, Intel Xeon)."]}